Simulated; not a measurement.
{"material": "amorphous Al₀.₈Y₀.₂O₁.₅ on Ge", "family": "amorphous insulators on silicon, germanium and other cubic channels", "design": {"channel": "Ge", "host": "Al", "guest": "Y", "share": 0.2, "nitrogen": 0}, "what": "one cell of amorphous Al₀.₈Y₀.₂O₁.₅", "formula": "Al37Y9O69", "method": "Quenched from the melt with the learned potential PET-MAD, which also gave the vibrations, and relaxed with its cell in r²SCAN (our DFT code). The gap with vibrations is from one snapshot, so its difference from the gap at rest is noisy. A gap is at Γ. It passes over one filled level for every 20 anions, and up to as many empty ones that are spread over fewer than ten atoms. Our DFT code is version 0.2.0, and VASP is version 6.6.1, in our patched build r10. PET-MAD gives forces in two ways, as the gradient of its energy and by a quicker direct prediction, which needn't agree with it. This cell was quenched with the gradient, and the glasses in the method's own check against measurements with the direct forces. The optical permittivity is from r²SCAN in VASP.", "check_against_measurements": {"summary": "This method failed its check, against internal photoemission from one group on 12 channels and photoemission from seven groups on silicon. Between channels, a change in the insulator's conduction edge over the channel's valence edge was 0.68 eV off (root mean square), where 0.5 was allowed and predicting no change gives 0.70. A change of insulator was 0.69 eV off for electrons, against 0.64, and 0.87 for holes, against 0.92. Without silica, both were about twice as far off as predicting no change. Against internal photoemission, the conduction edges of insulators other than silica lay 0.5 eV too low on silicon, on average, and 0.5 eV too high on germanium. Barriers for holes were 0.7 eV too high on average, and Al₂O₃'s and HfO₂'s on silicon 0.9 to 2.3 eV too high. Nine of the alloy channels weren't compared, SiGe among them. The channel's gap, which the barrier for electrons subtracts, is unchecked, as are the density, the permittivity and the bonds.", "properties": {}}, "caveats": ["By our own rule, a cell is partly crystallised if its cations' strongest Bragg peak is over half a perfect crystal's. Glassy ones have 0.15 to 0.4 of it, and some lie between.", "The hybrid's gaps of these glasses can miss those of real films by about 2 eV either way. Silica's is 9.9 eV against a measured 8.9 (Afanas'ev and Stesmans, 2000)."], "quench_ps": 13.8, "partly_crystallised": false, "density_g_cm3": 3.681, "optical_permittivity_zz": 3.062, "gap_ev": {"r2scan": 4.481, "hse06": 5.529, "dielectric_dependent_pbe0": 7.022, "dielectric_dependent_pbe0_with_vibrations": 6.993}, "cations": {"Al": {"anions_around": 4.622, "median_bond_angstrom": 1.81}, "Y": {"anions_around": 7.111, "median_bond_angstrom": 2.341}}, "largest_force_left_ev_angstrom": 0.034, "structure_from_learned_potential": {"lattice_angstrom": [[10.947, 0.0, 0.0], [0.0, 10.947, 0.0], [0.0, 0.0, 10.947]], "sites_fractional": [["O", 0.8314, 0.166, 0.6804], ["Al", 0.7415, 0.6979, 0.8522], ["Al", 0.9015, 0.4276, 0.5702], ["O", 0.8181, 0.4051, 0.7079], ["O", 0.9905, 0.2169, 0.8762], ["O", 0.4334, 0.9135, 0.8793], ["O", 0.5422, 0.6099, 0.1412], ["Al", 0.5168, 0.5211, 0.9961], ["O", 0.0498, 0.713, 0.375], ["O", 0.6505, 0.234, 0.5205], ["O", 0.0604, 0.1981, 0.341], ["O", 0.68, 0.8509, 0.8438], ["O", 0.3993, 0.0369, 0.0958], ["O", 0.8505, 0.0205, 0.5088], ["O", 0.8221, 0.6294, 0.3197], ["Al", 0.4727, 0.8087, 0.0065], ["Y", 0.6634, 0.3228, 0.3344], ["O", 0.8565, 0.9953, 0.9027], ["O", 0.5448, 0.2148, 0.2298], ["Y", 0.255, 0.7987, 0.8417], ["Al", 0.9382, 0.3033, 0.2893], ["Al", 0.2033, 0.689, 0.1215], ["Al", 0.6643, 0.4503, 0.6883], ["Y", 0.3549, 0.232, 0.1778], ["Al", 0.699, 0.9693, 0.9678], ["O", 0.5917, 0.0837, 0.9169], ["Al", 0.5457, 0.8892, 0.7616], ["Al", 0.893, 0.1371, 0.9963], ["Al", 0.5591, 0.1183, 0.5756], ["O", 0.9881, 0.9708, 0.231], ["O", 0.0735, 0.562, 0.7586], ["O", 0.6046, 0.8711, 0.0722], ["O", 0.0267, 0.4419, 0.3212], ["O", 0.5864, 0.3258, 0.7652], ["O", 0.4869, 0.4569, 0.3506], ["Al", 0.1401, 0.4163, 0.7358], ["O", 0.7601, 0.8026, 0.5336], ["O", 0.0287, 0.9663, 0.7338], ["O", 0.2196, 0.0461, 0.2462], ["Al", 0.289, 0.1048, 0.6892], ["O", 0.1822, 0.3633, 0.8845], ["Al", 0.8477, 0.0465, 0.2305], ["O", 0.7868, 0.6815, 0.0059], ["O", 0.7794, 0.1498, 0.3324], ["Al", 0.5982, 0.2578, 0.9184], ["O", 0.1197, 0.9504, 0.4473], ["O", 0.8819, 0.7256, 0.7773], ["O", 0.1804, 0.1228, 0.5728], ["Al", 0.8652, 0.2754, 0.7938], ["Al", 0.235, 0.6654, 0.5963], ["Al", 0.4207, 0.0826, 0.9393], ["Al", 0.9862, 0.6664, 0.6721], ["O", 0.8657, 0.3221, 0.4512], ["O", 0.4197, 0.4711, 0.8554], ["O", 0.6308, 0.4088, 0.0035], ["Al", 0.4264, 0.5338, 0.2229], ["O", 0.2965, 0.2281, 0.376], ["Al", 0.5415, 0.5364, 0.4782], ["Al", 0.3138, 0.9226, 0.1901], ["O", 0.2762, 0.3719, 0.6612], ["O", 0.4283, 0.1812, 0.6522], ["Y", 0.8241, 0.9585, 0.6975], ["Y", 0.7068, 0.7199, 0.1814], ["O", 0.492, 0.494, 0.6282], ["O", 0.5892, 0.6779, 0.4182], ["Al", 0.2872, 0.4609, 0.9562], ["Al", 0.9788, 0.5921, 0.2884], ["O", 0.3857, 0.4448, 0.0901], ["O", 0.6486, 0.5866, 0.7778], ["O", 0.0636, 0.0534, 0.0064], ["O", 0.0822, 0.8098, 0.9312], ["O", 0.7508, 0.905, 0.2833], ["Al", 0.7877, 0.3865, 0.0406], ["O", 0.6947, 0.4985, 0.5217], ["Al", 0.0684, 0.8676, 0.3214], ["O", 0.1106, 0.7663, 0.6348], ["Al", 0.7665, 0.6501, 0.4744], ["O", 0.2141, 0.6018, 0.9821], ["O", 0.0429, 0.6412, 0.1467], ["Y", 0.9916, 0.6162, 0.9516], ["O", 0.4379, 0.8911, 0.2876], ["O", 0.7727, 0.2457, 0.9373], ["O", 0.1772, 0.2317, 0.09], ["Y", 0.1739, 0.3575, 0.4647], ["O", 0.9012, 0.4485, 0.9551], ["Al", 0.1447, 0.2048, 0.9338], ["O", 0.3144, 0.6474, 0.7299], ["O", 0.0405, 0.3646, 0.6205], ["Al", 0.7403, 0.9315, 0.4403], ["O", 0.2668, 0.1164, 0.8527], ["Al", 0.0869, 0.1125, 0.1696], ["O", 0.1984, 0.8107, 0.2426], ["O", 0.9377, 0.1874, 0.15], ["O", 0.4887, 0.6739, 0.9206], ["O", 0.5882, 0.0056, 0.445], ["O", 0.8073, 0.3773, 0.2013], ["Al", 0.4278, 0.3544, 0.7161], ["Al", 0.132, 0.9398, 0.6089], ["Al", 0.8092, 0.1786, 0.5134], ["Al", 0.476, 0.6189, 0.7569], ["O", 0.3049, 0.7514, 0.4774], ["Al", 0.0157, 0.9477, 0.8946], ["O", 0.3213, 0.8047, 0.0617], ["O", 0.5068, 0.7634, 0.674], ["Y", 0.5784, 0.0237, 0.2263], ["O", 0.9056, 0.5904, 0.5543], ["O", 0.4404, 0.2424, 0.9629], ["O", 0.202, 0.5543, 0.4856], ["Y", 0.4792, 0.8329, 0.4782], ["Al", 0.183, 0.1045, 0.4036], ["O", 0.7617, 0.0519, 0.0943], ["O", 0.2851, 0.6029, 0.244], ["Al", 0.2127, 0.6757, 0.369], ["O", 0.6091, 0.0018, 0.6725], ["O", 0.2829, 0.9393, 0.6785]]}, "structure_after_r2scan": {"lattice_angstrom": [[11.181, 0.072, 0.027], [0.072, 10.821, 0.177], [0.027, 0.177, 10.824]], "sites_fractional": [["O", 0.8414, 0.1677, 0.6799], ["Al", 0.7468, 0.689, 0.8602], ["Al", 0.9056, 0.423, 0.5761], ["O", 0.811, 0.4076, 0.705], ["O", 0.9925, 0.2181, 0.8779], ["O", 0.4443, 0.9187, 0.8788], ["O", 0.525, 0.6301, 0.1218], ["Al", 0.5158, 0.5224, 0.9802], ["O", 0.0518, 0.7078, 0.3709], ["O", 0.6516, 0.2305, 0.5159], ["O", 0.0566, 0.1951, 0.3399], ["O", 0.6888, 0.847, 0.8512], ["O", 0.393, 0.0503, 0.0916], ["O", 0.8357, 0.0174, 0.5088], ["O", 0.8289, 0.6345, 0.3207], ["Al", 0.4801, 0.7902, 0.0185], ["Y", 0.6571, 0.3249, 0.3301], ["O", 0.8637, 0.9902, 0.9111], ["O", 0.5382, 0.216, 0.2305], ["Y", 0.2717, 0.7994, 0.8464], ["Al", 0.9264, 0.299, 0.2891], ["Al", 0.1967, 0.6999, 0.1122], ["Al", 0.6586, 0.4582, 0.6805], ["Y", 0.3452, 0.2315, 0.1888], ["Al", 0.7048, 0.9664, 0.9745], ["O", 0.5964, 0.0871, 0.9355], ["Al", 0.5583, 0.8899, 0.7654], ["Al", 0.8944, 0.1366, 0.9991], ["Al", 0.5636, 0.1155, 0.5814], ["O", 0.9839, 0.9727, 0.2379], ["O", 0.0874, 0.5611, 0.7531], ["O", 0.6043, 0.8698, 0.077], ["O", 0.0214, 0.4371, 0.3174], ["O", 0.5884, 0.3263, 0.7531], ["O", 0.4991, 0.4719, 0.3395], ["Al", 0.1479, 0.4102, 0.7379], ["O", 0.7672, 0.7918, 0.5445], ["O", 0.032, 0.9631, 0.7403], ["O", 0.216, 0.0489, 0.2477], ["Al", 0.2847, 0.1024, 0.688], ["O", 0.1834, 0.3653, 0.8924], ["Al", 0.8425, 0.0411, 0.2411], ["O", 0.7794, 0.6703, 0.0188], ["O", 0.795, 0.1662, 0.3298], ["Al", 0.607, 0.2555, 0.9081], ["O", 0.118, 0.9479, 0.4492], ["O", 0.8886, 0.7146, 0.7874], ["O", 0.1758, 0.1237, 0.5721], ["Al", 0.8709, 0.2794, 0.792], ["Al", 0.2251, 0.6585, 0.5983], ["Al", 0.4233, 0.08, 0.9314], ["Al", 0.9885, 0.6641, 0.674], ["O", 0.8689, 0.325, 0.4571], ["O", 0.4189, 0.4727, 0.8513], ["O", 0.6265, 0.4045, 0.9993], ["Al", 0.422, 0.5399, 0.2127], ["O", 0.289, 0.2279, 0.3792], ["Al", 0.549, 0.5566, 0.466], ["Al", 0.3084, 0.9284, 0.1833], ["O", 0.2825, 0.3529, 0.6734], ["O", 0.4301, 0.1608, 0.6583], ["Y", 0.8319, 0.959, 0.7041], ["Y", 0.6975, 0.7177, 0.1943], ["O", 0.5016, 0.5188, 0.6172], ["O", 0.5811, 0.7018, 0.3978], ["Al", 0.2894, 0.4631, 0.9553], ["Al", 0.9791, 0.5909, 0.2838], ["O", 0.3896, 0.44, 0.0876], ["O", 0.6486, 0.5863, 0.785], ["O", 0.0657, 0.0532, 0.0138], ["O", 0.0976, 0.8079, 0.9446], ["O", 0.743, 0.9092, 0.2926], ["Al", 0.7843, 0.3906, 0.0346], ["O", 0.6978, 0.5112, 0.5129], ["Al", 0.0699, 0.8663, 0.3225], ["O", 0.1038, 0.7657, 0.6283], ["Al", 0.7866, 0.6477, 0.4784], ["O", 0.22, 0.6049, 0.98], ["O", 0.0447, 0.6395, 0.1422], ["Y", 0.0008, 0.608, 0.9502], ["O", 0.4277, 0.9037, 0.286], ["O", 0.7754, 0.2469, 0.933], ["O", 0.1765, 0.2343, 0.0929], ["Y", 0.1599, 0.3483, 0.4658], ["O", 0.8959, 0.4505, 0.9439], ["Al", 0.1434, 0.2013, 0.9375], ["O", 0.317, 0.6541, 0.7232], ["O", 0.0398, 0.3581, 0.6344], ["Al", 0.7269, 0.9216, 0.4533], ["O", 0.2599, 0.1101, 0.8534], ["Al", 0.0813, 0.1189, 0.1754], ["O", 0.1926, 0.8165, 0.2327], ["O", 0.9383, 0.1975, 0.145], ["O", 0.478, 0.6787, 0.9055], ["O", 0.5808, 0.0009, 0.4545], ["O", 0.7991, 0.386, 0.1975], ["Al", 0.4233, 0.325, 0.7527], ["Al", 0.1299, 0.9358, 0.6125], ["Al", 0.8085, 0.1796, 0.5139], ["Al", 0.4756, 0.6248, 0.7429], ["O", 0.2946, 0.7422, 0.472], ["Al", 0.0234, 0.9452, 0.904], ["O", 0.3278, 0.8088, 0.0613], ["O", 0.5117, 0.7763, 0.6695], ["Y", 0.5718, 0.0233, 0.2221], ["O", 0.9163, 0.5854, 0.5566], ["O", 0.4399, 0.2438, 0.9074], ["O", 0.1957, 0.5434, 0.4899], ["Y", 0.4558, 0.8389, 0.4773], ["Al", 0.1778, 0.101, 0.4047], ["O", 0.7671, 0.0507, 0.0991], ["O", 0.2805, 0.6017, 0.2378], ["Al", 0.2086, 0.6633, 0.367], ["O", 0.6297, 0.0094, 0.6857], ["O", 0.2794, 0.9351, 0.6744]]}, "run_times": ["r²SCAN and HSE06 on the channel's crystal in our DFT code (8 atoms): 44 s on 16 vCPUs (Intel Xeon).", "melt and quench of the insulator on the channel with PET-MAD, 10 runs (254 atoms): 640 to 1,597 s each on 16 vCPUs (AMD EPYC, Intel Xeon).", "r²SCAN relaxation of the stack in our DFT code, 10 runs (254 atoms): 214 to 675 s each on 16 vCPUs (AMD EPYC).", "melt, quench and vibrations of the glass with PET-MAD, on its energy's gradient, 6 runs (115 atoms): 5,129 to 5,191 s each on 4 vCPUs (AMD EPYC).", "r²SCAN relaxation of the glass in our DFT code, 6 runs (115 atoms): 86 to 581 s each on 16 vCPUs (AMD EPYC, Intel Xeon).", "levels of the glass in our DFT code, once with HSE06 and twice with dielectric-dependent PBE0, 6 runs (115 atoms): 126 to 533 s each on 16 vCPUs (AMD EPYC, Intel Xeon)."]}